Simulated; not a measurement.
{"material": "amorphous Si₅₉Sr₂₄B₁₇ oxynitride with 54% N", "nominal_atomic_percent": {"B": 7.33, "N": 30.71, "O": 26.16, "Si": 25.44, "Sr": 10.35}, "how_its_cells_were_made": "The learned potential PET-MAD-S 1.6 cooled 6 melts of about 102 atoms (starting temperature 3800 to 4400 K) at 100 to 120 K/ps, with its pressure corrected to DFT's, to 45% of their starting temperature, and then to 300 K in a few ps. VASP, in r²SCAN+rVV10 without spin, then relaxed each glass's atoms and volume at 0 K. Springs kept the hot anions from pairing. So fast a quench leaves more disorder than a real glass has, and the composition may really crystallise or unmix.", "caution": "Some of these results are doubtful; see the notes after them.", "cell": "Number 4 of 6. One cell's values scatter about the glass's.", "atoms_in_the_cell": {"B": 8, "N": 32, "O": 27, "Si": 26, "Sr": 11}, "structure": {"method": "A learned potential's quench, last relaxed in r²SCAN+rVV10 by our DFT code.", "cubic_cell_side_angstrom": 11.28, "positions_angstrom": {"B": [[7.68, 10.58, 10.04], [9.66, 6.14, 5.53], [5.51, 11.13, 5.53], [3.52, 5.19, 5.82], [3.65, 0.27, 7.34], [7.58, 0.34, 4.34], [9.71, 10.68, 3.47], [6.58, 3.64, 7.78]], "N": [[9.01, 6.91, 4.5], [2.53, 9.17, 4.89], [7.13, 7.79, 7.91], [4.56, 8.34, 3.88], [3.94, 0.91, 8.7], [10.01, 9.77, 2.58], [9.34, 0.95, 8.07], [6.59, 2.28, 7.97], [5.72, 7.33, 10.4], [6.17, 3.98, 1.58], [6.96, 0.94, 3.18], [4.37, 10.04, 10.79], [3.03, 7.34, 0.05], [0.5, 9.69, 6.84], [2.6, 0.44, 0.0], [9.07, 0.22, 4.34], [7.1, 9.31, 10.41], [0.85, 4.65, 1.54], [10.97, 3.15, 3.8], [1.3, 5.58, 9.97], [2.25, 6.99, 2.86], [8.96, 10.93, 10.54], [6.53, 6.62, 2.96], [6.72, 4.91, 7.93], [3.32, 6.48, 5.59], [9.08, 5.9, 6.81], [4.53, 11.22, 4.31], [6.88, 11.21, 5.51], [4.95, 11.12, 6.9], [2.97, 9.68, 2.09], [6.89, 0.28, 9.3], [10.23, 2.37, 1.25]], "O": [[8.44, 6.78, 10.09], [4.87, 0.3, 1.67], [0.94, 8.02, 9.09], [7.5, 4.66, 3.94], [2.46, 10.04, 8.9], [0.99, 0.15, 4.67], [0.86, 3.37, 6.21], [2.52, 0.23, 6.62], [3.74, 4.03, 6.26], [3.59, 4.72, 2.23], [3.94, 2.66, 0.69], [11.23, 10.37, 9.4], [10.92, 1.45, 10.17], [4.49, 4.91, 10.33], [8.46, 5.29, 1.5], [4.55, 2.42, 3.17], [1.71, 3.07, 10.75], [3.39, 6.89, 8.94], [8.48, 2.6, 10.13], [5.69, 8.81, 1.43], [7.15, 9.12, 3.54], [0.79, 8.36, 0.93], [1.83, 4.6, 4.08], [1.59, 2.07, 1.95], [10.96, 5.64, 5.22], [10.58, 4.09, 10.52], [6.57, 6.51, 5.75]], "Si": [[3.32, 11.04, 9.84], [3.71, 10.71, 0.96], [10.07, 0.24, 9.42], [0.83, 4.47, 11.08], [5.6, 8.89, 11.08], [7.46, 6.27, 4.39], [4.63, 3.52, 1.89], [7.47, 6.28, 7.16], [2.27, 8.08, 1.46], [2.12, 5.27, 2.62], [0.94, 9.55, 8.42], [8.0, 1.56, 8.86], [3.67, 9.81, 3.75], [5.67, 0.76, 8.23], [3.06, 7.55, 4.34], [2.45, 2.07, 0.53], [6.0, 8.2, 2.96], [2.01, 7.08, 9.91], [4.28, 6.48, 10.37], [0.17, 3.05, 2.2], [1.53, 10.33, 5.7], [7.27, 7.77, 9.59], [0.41, 4.22, 4.91], [10.0, 2.59, 10.9], [5.31, 0.94, 3.11], [7.09, 5.14, 2.33]], "Sr": [[8.51, 9.21, 5.68], [10.13, 7.17, 2.24], [10.37, 6.16, 8.85], [0.14, 10.74, 0.85], [3.01, 3.94, 8.69], [8.57, 2.73, 3.02], [4.76, 8.1, 6.97], [7.08, 4.74, 10.64], [2.55, 2.09, 4.7], [7.77, 10.43, 1.57], [10.61, 1.38, 5.98]]}}, "density": {"method": "The volume that VASP's r²SCAN+rVV10 gave after the learned potential's quench.", "known_error": "It was 4% from the measured density (root mean square) in 45 oxide glasses and dense films.", "g_per_cm3": 3.08}, "thermal_conductivity": {"method": "Calculated by the harmonic theory of Allen and Feldman, in r²SCAN+rVV10 without spin, by our plane-wave PAW DFT code. That relaxed the cell's atoms again at its volume, to 0.003 eV/Å, and found its force constants by perturbation theory, at 500 eV and Γ. They were interpolated to 4×4×4 wavevectors, with the long-ranged forces of the Born charges. A mode's diffusivity sums its couplings to the others by the heat flux, and we gave that sum's delta function a Gaussian's standard deviation of 1.5 meV, which is four spacings of the lower half of the modes. The modes have Bose–Einstein statistics, and the structure is frozen at every temperature. Anharmonicity, the long free paths of sound waves, any electrons' heat and a film's interfaces are left out.", "known_error": "It usually reads low, and it failed its check on films. For about 55 bulk oxide glasses at room temperature, it gave a median 0.8 of the measured value, and 0.65 to 1.1 for eight in ten. About a quarter of those were measured as diffusivities, which we multiplied by our own heat capacities. For 19 oxide and nitride films the median was 0.8 too, but that range was 0.5 to 1.6, and it predicted the changes between one laboratory's films no better than assuming none. In–Zn and In–Ga–Zn oxides read 0.45 to 0.75, and no oxide of Hf or Zr could be checked. Other temperatures are nearly unchecked, and the cold values can be much lower still, as Si₃N₄'s was at 100 K.", "at_300_k_w_per_m_k": 0.707, "along_x_y_and_z_at_300_k_w_per_m_k": [0.706, 0.723, 0.693], "by_temperature_w_per_m_k": {"100 K": 0.337, "150 K": 0.477, "200 K": 0.578, "250 K": 0.652, "300 K": 0.707, "400 K": 0.782, "500 K": 0.828, "600 K": 0.857}}, "dielectric_response": {"method": "Perturbation theory in r²SCAN+rVV10 by our DFT code, on a shifted 2×2×2 mesh, with the ions' part from the harmonic modes at Γ. One soft mode can dominate that part in a cell.", "known_error": "These weren't themselves checked against measurements. In 356 oxide cells both constants were a median 2% above those of a method in VASP, whose static constant erred by about 25% against measured oxides. That one was 1.6 to 1.8 times too high for five of nine films with much La or Zr, and only 0.4 to 0.6 of the four highest measured constants, those of Nb₂O₅, SrTa₂O₆, LaLuO₃ and a bismuth borate.", "electronic_dielectric_constant": 3.13, "static_dielectric_constant": 8.21, "mean_born_charges_e": {"B": 1.8, "N": -2.19, "O": -1.89, "Si": 3.07, "Sr": 2.44}}, "notes_on_the_results": {"caution": ["In this cell, as last relaxed in r²SCAN+rVV10 by our DFT code, boron has only two neighbours within 2 Å at 3 of 8 sites. The learned potential's fast quench often leaves such atoms, which a real glass needn't have. In r²SCAN+rVV10, cells with them typically have a harmonic mode at 1,800 to 2,100 cm⁻¹, which cells without them lack."]}, "run_times": ["r²SCAN+rVV10 relaxation, perturbation theory with a field and Allen–Feldman sums in our DFT code (104 atoms): 473 s on 16 vCPUs (AMD EPYC)."]}